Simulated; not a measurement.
{"formula": "RbMgNpTe3", "space_group": "Cmcm", "property": "Mössbauer parameters", "of": {"nucleus": "237Np"}, "method": {"name": "r²SCAN+rVV10", "program": "dft", "known_error": "In our tests its isomer shifts missed 6 measured ones by 6 mm/s on average, of a range of 92."}, "notes": ["The parameters are for atoms at rest. They are calculated with harder PAW data than usual. Velocities are for the γ ray of 59.54 keV. The coupling is eQVzz, for the ground level's tabulated quadrupole moment Q of +3886 mb (Stone, IAEA, INDC(NDS)-0833, 2021).", "The isomer shift is against NpAl₂, from the density at the nucleus by a straight line that is fitted to the measured shifts of 6 sites. So few sites, of which only one is in a metal, make the known error itself unsure. The one of Np(VI) was missed by 16 mm/s when it was left out of the fit. We haven't compared this nucleus's calculated couplings with measured ones.", "Spin–orbit coupling is left out, which can move the gradients at and beside Np and Te. In our tests it moved some heavy elements' by next to nothing, and Bi's in Bi₂Se₃ by over half.", "The gradients are those of the magnetic state, whose order, uneven filling of the orbitals or slight distortion can give a site a gradient or an asymmetry that the structure's symmetry forbids.", "The remaining notes are on the crystal's structure and ground state.", "A partly filled 5f shell has several states in r²SCAN, and a calculation can end in one that is up to 0.1 eV per atom above the lowest, with another gap and another ranking of the magnetic orders.", "The ground state's moments on neptunium are the spins alone, without the orbital moments that spin–orbit coupling brings. The real moments on neptunium, and their order, may be quite different, or they may vanish.", "The ground state's two gaps alone don't show whether spin–orbit coupling has inverted the bands.", "With moments on an open 5f shell, the gap in r²SCAN+rVV10 was typically one to two thirds of HSE06's in our tests, both without spin–orbit coupling, which may narrow them.", "With spin–orbit coupling a gap in r²SCAN+rVV10 is usually too narrow, unless the bands are inverted, so it needn't be nearer the real one than the gap without.", "r²SCAN+rVV10 can choose the wrong magnetic order, or give one to a crystal that really has none."], "caution": "The crystal's structure or ground state is in some doubt; see the notes after the results.", "structure": {"cell": {"a": 4.599, "b": 15.884, "c": 12.049}, "sites": [["Rb", "4c", 0, 0.2528, 0.25], ["Mg", "4c", 0, 0.5372, 0.25], ["Np", "4a", 0, 0, 0], ["Te", "4c", 0, 0.9324, 0.25], ["Te", "8f", 0, 0.3692, 0.5576]], "relaxed_in": "r²SCAN+rVV10", "starting_structure": "a calculated one from the Open Quantum Materials Database"}, "values": {"sites": {"Np": {"isomer_shift_mm_per_s": 25, "quadrupole_coupling_mm_per_s": null}}}, "ground_state": {"method": "r²SCAN+rVV10", "program": "dft", "energy_above_hull_meV_per_atom": 12, "magnetic_order": "ferromagnetic", "kind_of_order_is_decided_in_this_method": false}, "notes_on_the_results": {"notes": ["At Np the calculation gives a quadrupole coupling eQVzz of +22.59 mm/s, from Vzz = +11.5 towards a neighbouring Te and η = 0.54, with Vzz in 10²¹ V/m².", "No quadrupole coupling is given as a value, since the f shell may be partly filled, and this calculation can't be relied on for which of its orbitals are filled.", "No hyperfine field is given, since at Np it usually comes mostly from the 5f electrons' orbital moment, which needs spin–orbit coupling.", "The remaining notes are on the crystal's structure and ground state.", "The magnetic order is undecided, since the lowest states are too close to rank with confidence.", "The gap depends on the order: in r²SCAN+rVV10 and on the same k-points, another state, with opposed spins and no net moment, has a gap that is 0.07 eV wider."]}, "run_times": {"this_property": ["r²SCAN+rVV10 single point with electric field gradients (12 atoms, 96 k-points, spin-polarised, 800 eV cutoff): 5.0 min on 16 vCPUs (Intel Xeon)."]}}